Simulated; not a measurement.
{"formula": "TaNbO5", "space_group": "Cc", "property": "lattice thermal conductivity", "of": {"temperature_K": 600}, "method": {"name": "the phonons' Boltzmann equation with three-phonon, four-phonon and isotope scattering, and wave-like tunnelling between branches, on forces from r²SCAN", "program": "The DFT code, phono3py 4.13 and FourPhonon 1.3, with our own scripts for the force constants", "known_error": "In our test of r²SCAN near 300 K on 7 crystals with such strongly damped phonons, it was typically a factor of 1.4 from the measured value, and mostly too low."}, "notes": ["The crystal is taken as perfectly ordered, and any mixing of its elements on one kind of site, as in a solid solution, would usually lower the conductivity, and greatly if their masses differ widely.", "The conductivity is a mean over directions, for the perfect lattice as it is at 0 K, whether or not that survives to this temperature.", "The force constants were fitted to the forces in 142 randomly displaced supercells, with Born charges found by perturbation theory with r²SCAN.", "The strongest bonds set the cubic forces' share, which says little of a loosely held atom.", "The carriers' medians are weighted by the heat that each mode carries, and that of the free path needn't be the product of the other two. These medians follow whichever modes still carry the heat, so more scattering can raise them.", "Branches are counted from the lowest at each wavevector.", "The phonons' mesh has 490 wavevectors, and a listed mode's share of the heat is that of all its equivalent wavevectors together. The modes nearest Γ also stand for the longer waves that the mesh misses, so their shares, and those of the lowest frequencies, depend on the mesh. The four-phonon rates are sampled at random, so the lifetime and share of a mode that is scattered mostly that way can be far off.", "Tunnelling between branches is in the conductivity, and is left out of the shares of the heat and of the medians.", "Wavevectors q are in the reciprocal axes of the conventional cell.", "The values leave out spin–orbit coupling.", "The remaining notes are on the crystal's structure and ground state.", "Another structure of this formula, one from our own calculations in space group P-1, lies 47 meV per atom below the crystal.", "In a wide-gap oxide of Ti, V, Nb, Ta, Mo or W, the gap in r²SCAN is typically 0 to 15% below the measured edge of absorption, by our tests."], "caution": "Some of these results are doubtful; see the notes after them.", "values": {"conductivity_W_per_m_K": 1.9, "conductivity_by_axis_W_per_m_K": {"a": 2.2, "b": 1.8, "c": 1.4}, "principal_conductivities_W_per_m_K": [1.4, 1.8, 2.4], "isotopically_pure_conductivity_W_per_m_K": 1.9, "conductivity_in_100_nm_grains_W_per_m_K": 1.8, "conductivity_by_axis_within_one_100_nm_grain_W_per_m_K": {"a": 2.0, "b": 1.7, "c": 1.4}, "frequency_below_which_heat_is_carried_in_100_nm_grains_cm-1": {"50%": 77, "90%": 336}, "percent_of_heat_by_the_lowest_three_branches_in_100_nm_grains": 54, "lattice_thermal_diffusivity_mm2_per_s": 0.65, "isochoric_heat_capacity_MJ_per_m3_K": 2.91, "heat_carriers": {"median_free_path_nm": 4.1, "median_speed_km_per_s": 2.5, "median_lifetime_ps": 1.5, "percent_of_heat_capacity_that_carries_half_the_heat": 1.4}, "frequency_below_which_heat_is_carried_cm-1": {"50%": 67, "90%": 305}, "percent_of_heat_by_frequency_cm-1": {"0 to 100": 69, "100 to 200": 15, "200 to 300": 6, "300 to 400": 3, "400 to 500": 1, "500 to 600": 1, "600 to 700": 1, "over 700": 4}, "percent_of_heat_by_branch": {"1": 18, "2": 20, "3": 20, "4": 11, "5": 5, "6": 3, "7 to 42": 23}, "modes_that_carry_the_most_heat": [{"branch": 3, "at": "q = (0, 0, 1/7)", "equivalent_wavevectors": 2, "frequency_cm-1": 38, "speed_km_per_s": 5.1, "lifetime_ps": 8.8, "percent_of_heat": 3.3}, {"branch": 3, "at": "q = (1/5, 0, −1/7)", "equivalent_wavevectors": 2, "frequency_cm-1": 46, "speed_km_per_s": 5.5, "lifetime_ps": 5.6, "percent_of_heat": 3.0}, {"branch": 2, "at": "q = (0, 1/7, 0)", "equivalent_wavevectors": 2, "frequency_cm-1": 21, "speed_km_per_s": 2.8, "lifetime_ps": 23, "percent_of_heat": 2.8}, {"branch": 1, "at": "q = (1/5, 0, 0)", "equivalent_wavevectors": 2, "frequency_cm-1": 25, "speed_km_per_s": 2.7, "lifetime_ps": 20, "percent_of_heat": 2.5}, {"branch": 2, "at": "q = (1/5, 0, 0)", "equivalent_wavevectors": 2, "frequency_cm-1": 26, "speed_km_per_s": 2.6, "lifetime_ps": 17, "percent_of_heat": 2.0}, {"branch": 2, "at": "q = (0, 0, 1/7)", "equivalent_wavevectors": 2, "frequency_cm-1": 18, "speed_km_per_s": 3.1, "lifetime_ps": 12, "percent_of_heat": 1.7}, {"branch": 1, "at": "q = (1/5, 0, −1/7)", "equivalent_wavevectors": 2, "frequency_cm-1": 13, "speed_km_per_s": 4.0, "lifetime_ps": 5.9, "percent_of_heat": 1.7}, {"branch": 1, "at": "q = (0, 1/7, 1/7)", "equivalent_wavevectors": 4, "frequency_cm-1": 26, "speed_km_per_s": 3.0, "lifetime_ps": 5.6, "percent_of_heat": 1.4}], "heat_capacity_weighted_anharmonic_linewidth_percent_of_frequency": 7.9, "cubic_forces_at_classical_thermal_displacements_percent_of_harmonic": 19, "four_phonon_percent_of_heat_carrying_phonons_scattering": 18, "tunnelling_percent_of_conductivity": 45}, "structure": {"cell": {"a": 8.301, "b": 6.425, "c": 7.726, "beta": 117.77}, "sites": [["Ta", "4a", 0, 0.0145, 0], ["Nb", "4a", 0.0032, 0.4426, 0.3179], ["O", "4a", 0.0026, 0.0965, 0.2367], ["O", "4a", 0.0305, 0.2961, 0.9322], ["O", "4a", 0.2405, 0.4505, 0.3386], ["O", "4a", 0.2679, 0.0347, 0.6163], ["O", "4a", 0.4852, 0.2049, 0.0181]], "relaxed_in": "r²SCAN", "starting_structure": "a calculated one from the Alexandria database"}, "ground_state": {"method": "r²SCAN", "program": "dft", "energy_above_hull_meV_per_atom": 50, "magnetic_order": "none"}, "notes_on_the_results": {"notes": ["The direction of the lowest principal value lies 2° from c.", "The conductivity would be 14% higher without four-phonon scattering, and unchanged in the relaxation-time approximation.", "Our own correction for the longest sound waves, which phono3py's mesh samples poorly, gives 7% of the conductivity.", "The grains' walls are taken to scatter every phonon. The conductivity in grains includes 0.84 W/(m K) of tunnelling, which was calculated again with the walls' scattering added to the modes' widths. The values by axis within one grain include tunnelling.", "Tunnelling isn't calculated again for the mean values without four-phonon scattering and with one isotope of each element, but is held at 0.84 W/(m K).", "By the fitted force constants, the lowest optical mode at Γ is 72 cm⁻¹, moving the atoms mostly along b, with 53% of its kinetic energy on Ta, 35% on Nb and 13% on O; and the lowest mode of the waves that double the cell, at q = (0, 0, 1/2), is 44 cm⁻¹, with 47% of its kinetic energy on Ta, 33% on Nb and 20% on O. A mode can be low because its atoms are heavy, so these shares needn't show which atom is held most loosely.", "At 600 K its phonons are strongly damped. Heat then also shifts their frequencies, which is left out, and can change the value by a third or more.", "A separate calculation of its harmonic spectrum, by frozen waves, found no imaginary mode at its own wavevectors."]}, "run_times": {"this_property": ["Drawing of randomly displaced supercells: 3 s on 4 vCPUs (AMD EPYC).", "r²SCAN single point, 78 runs: from 12 s (42 atoms, 4 k-points) to 28 s (70 atoms, 4 k-points) on 4 vCPUs (AMD EPYC), summing to 28 min.", "r²SCAN single point, 68 runs: from 7 s (56 atoms, 2×2×2 k-mesh) to 17 s (70 atoms, 2×2×2 k-mesh) on 16 vCPUs, summing to 12 min.", "r²SCAN DFPT permittivity and Born charges with their ground state (14 atoms, 60 k-points, further k-points of its own for the field's response): 17 s on 16 vCPUs (AMD EPYC).", "phono3py and FourPhonon, phonon Boltzmann transport with three-phonon scattering and randomly sampled four-phonon processes, after a fit of force constants to given forces (14 atoms, 490 three-phonon q-points): 6.3 min on 16 vCPUs (AMD EPYC).", "Together these used 6.8 vCPU-hours."]}}